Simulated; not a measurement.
{"formula": "CaWBO5", "space_group": "C2/c", "property": "magnetic ordering temperature, exchange couplings and magnons", "method": {"name": "r²SCAN+U (U = 3 eV on W) fit to collinear orders' energies, with a classical Monte Carlo", "program": "The DFT code and UppASD 6.0.2", "known_error": "On oxides and fluorides with a U it was mostly too low, and came within a quarter of the measured ordering temperature for 7 of 9 in our first test but only 1 of 11 in a second, where it gave 0.1 to 2 times the measured one, and it was far too high for a ferromagnetic iodide."}, "notes": ["The couplings are from the energies of collinear orders, with the relaxed crystal held. 19 runs were made, in cells of up to 32 atoms. The k-meshes have 24 to 48 points.", "The magnons are from linear spin-wave theory without anisotropy.", "The Curie–Weiss temperature is much rougher than an ordering temperature, and can have the wrong sign where couplings compete.", "A coupling's neighbours are the number of such pairs that an atom of its first site has, on average.", "With the same couplings, quantum spins S would have mean-field and Curie–Weiss temperatures (S + 1)/S times as large as these classical ones.", "With a U the couplings and magnons may still be too strong. Classical spins order too low, which can hide that in the temperature.", "The values leave out spin–orbit coupling.", "The remaining notes are on the crystal's structure and ground state.", "The gap in r²SCAN+U may be too narrow, but a U on Mo or W can also open a gap in a crystal that is really a metal.", "The magnetic orders were compared without spin–orbit coupling, which is strong on W, and can change which is lowest.", "r²SCAN+U can choose the wrong magnetic order, or give one to a crystal that really has none.", "A U can give moments to a compound with one d electron that really has none, as it does the metal SrVO₃, and VO₂, whose ions really pair."], "caution": "Some of these results are doubtful; see the notes after them.", "structure": {"cell": {"a": 6.366, "b": 8.403, "c": 7.167, "beta": 114.35}, "sites": [["Ca", "4e", 0, 0.3418, 0.25], ["W", "4a", 0, 0, 0], ["B", "4e", 0, 0.6871, 0.25], ["O", "4e", 0, 0.0763, 0.25], ["O", "8f", 0.0972, 0.2156, 0.6311], ["O", "8f", 0.1796, 0.4232, 0.8953]], "relaxed_in": "r²SCAN+U (U = 3 eV on W)", "starting_structure": "a calculated one from the Alexandria database"}, "values": {"neel_temperature_K": 16, "mean_field_temperature_K": 50, "curie_weiss_temperature_K": 46, "model_keeps_the_order": true, "magnon_bandwidth_meV": 55, "fastest_magnon_speed_km_per_s": 2.5, "slowest_magnon_speed_km_per_s": 0.73, "mean_spins_with_what_they_induce_μB": {"W": 1.0}, "chief_couplings": [{"pair": "W–W", "distance_Å": 3.58, "neighbours": 2, "spins": "parallel", "J_meV": 6.55}, {"pair": "W–W", "distance_Å": 5.27, "neighbours": 2, "spins": "opposed", "J_meV": -0.28}, {"pair": "W–W", "distance_Å": 5.88, "neighbours": 2, "spins": "parallel", "J_meV": 0.15}, {"pair": "W–W", "distance_Å": 7.17, "neighbours": 2, "spins": "parallel", "J_meV": -0.52}]}, "ground_state": {"method": "r²SCAN+U", "program": "dft", "energy_above_hull_meV_per_atom": 110, "magnetic_order": "antiferromagnetic"}, "notes_on_the_results": {"notes": ["They are fitted to E = −Σ J e·e over pairs of unit vectors, so a positive J favours parallel spins. There are 7 couplings, out to 7.2 Å, which take in those of longer bonds. Of the couplings, 3 are too small to tell from none, and taken as none. The fit has no separate term for one bond within that reach, at 7.07 Å, so its coupling is either missing or taken in by others. The fit misses the energies by 0.15 meV per spin, where those energies span 14 meV per spin. So large a misfit could hide weak couplings that matter, so the results are rough.", "All of one atom's couplings add up to: W +12.9 meV. In such a sum each counts as positive where it favours this order. In the model, parallel spins lie 0.57 meV per spin above this order, with the structure held.", "In the model this order is stable against every small turn, so no spiral, canting or other order lies lower.", "The remaining notes are on the crystal's structure and ground state.", "The lowest calculated mixture of competing phases rests on the fitted energy of W, with which that metal's compounds are usually off by 0.1 eV for each of its atoms, and seldom by over 0.3. Alloys and other metal-rich compounds of W are left out in r²SCAN+U, and one of them might lower the mixture."]}, "run_times": {"this_property": ["r²SCAN+U single point, 17 runs (32 atoms, spin-polarised): from 10 s (24 k-points) to 25 s (30 k-points) on 16 vCPUs (AMD EPYC), summing to 4.2 min.", "r²SCAN+U single point, 2 runs (16 atoms, 48 k-points, spin-polarised): 12 to 16 s each on 4 vCPUs (AMD EPYC).", "UppASD, classical Heisenberg Monte Carlo temperature scan with the model's ground state and spin waves (4 spins and 16 couplings per cell, supercells of some thousands of spins): 17 s on 16 vCPUs (AMD EPYC).", "Together these used 74 vCPU-minutes."]}}